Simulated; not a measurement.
{"formula": "CsOsOBr4", "space_group": "C2/m", "property": "Mössbauer parameters", "of": {"nucleus": "189Os"}, "method": {"name": "r²SCAN+rVV10", "program": "dft", "known_error": "These runs use the DFT code's usual PAW data, as the ground state did."}, "notes": ["The parameters are for atoms at rest. Velocities are for the γ ray of 36.2 keV. The coupling is eQVzz, for the ground level's tabulated quadrupole moment Q of +860 mb (Stone, IAEA, INDC(NDS)-0833, 2021).", "The hyperfine field rests on the calculated magnetic order, leaves out its orbital and dipolar parts, which can be as large, and isn't given as a value. It has hardly been tested at this nucleus, and may be several times off.", "The isomer shift is against a source of ¹⁸⁹Ir, from the density at the nucleus by a straight line that is fitted to the measured shifts of 5 sites. So few sites, none of them in an alloy, make the known error itself unsure, and three of them are complex ions, which we calculated in salts of our own choice. We haven't compared this nucleus's calculated couplings with measured ones.", "Spin–orbit coupling is left out, which can move the gradients at and beside Os. In our tests it moved some heavy elements' by next to nothing, and Bi's in Bi₂Se₃ by over half.", "The gradients are those of the magnetic state, whose order, uneven filling of the orbitals or slight distortion can give a site a gradient or an asymmetry that the structure's symmetry forbids.", "The gradient at Os depends on how its open d shell is filled, which spin–orbit coupling, left out here, can change. In our tests on four salts of Fe with nearly degenerate d orbitals, the splittings were mostly 1.6 to 3 times too large.", "The remaining notes are on the crystal's structure and ground state.", "Without a U, the gap in r²SCAN+rVV10 of a compound with moments on an open d shell can be several times too narrow.", "r²SCAN+rVV10 can choose the wrong magnetic order, or give one to a crystal that really has none."], "caution": "The crystal's structure or ground state is in some doubt; see the notes after the results.", "values": {"sites": {"Os": {"isomer_shift_mm_per_s": 0.27, "quadrupole_coupling_mm_per_s": -26.82, "Vzz_1e21_V_per_m2": -37.7, "asymmetry": 0.31, "Vzz_axis": "along b (towards a neighbouring O)", "contact_hyperfine_field_T": null}}}, "structure": {"cell": {"a": 12.886, "b": 3.769, "c": 8.432, "beta": 110.66}, "sites": [["Cs", "2a", 0, 0, 0], ["Os", "2d", 0, 0.5, 0.5], ["O", "2c", 0, 0, 0.5], ["Br", "4i", 0.346, 0, 0.2145], ["Br", "4i", 0.3593, 0, 0.6379]], "relaxed_in": "r²SCAN+rVV10", "starting_structure": "a calculated one from the Open Quantum Materials Database"}, "ground_state": {"method": "r²SCAN+rVV10", "program": "dft", "energy_above_hull_meV_per_atom": 53, "magnetic_order": "antiferromagnetic"}, "notes_on_the_results": {"notes": ["At Os the calculation gives a contact hyperfine field of size 45.8 T.", "The remaining notes are on the crystal's structure and ground state.", "The crystal's strongest bonds, judged by their lengths, formed layers before its relaxation, and now form a three-dimensional network.", "The ground state leaves out spin–orbit coupling, which is strong on Os, and can change or remove the moments, and with them the order and any gap.", "A further run with spin–orbit coupling ended with markedly other moments than the ground state's, which may or may not be the coupling's doing."]}, "run_times": {"this_property": ["r²SCAN+rVV10 single point with electric field gradients (14 atoms, 280 k-points, spin-polarised): 59 s on 16 vCPUs (Intel Xeon)."]}}